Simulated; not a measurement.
{"formula": "SiC", "space_group": "R3m", "property": "Bader charges", "method": {"name": "r²SCAN, with Bader's analysis of the density", "program": "our DFT code", "known_error": "In our tests on over 100 crystals, our DFT code's and VASP's mean charges of an element differed by 0.01 e in the median, and by about 0.3 e at most, in perchlorates, where our DFT code's match a calculation with all the electrons."}, "notes": ["A Bader charge is not an oxidation state: in a salt it's usually smaller, and in an alloy it also counts how the atoms share the space.", "Our own script averages the atoms' charges, and gives any maximum of the density on a bond between two like atoms of a non-metal or metalloid to those atoms.", "The remaining notes are on the crystal's structure and ground state.", "A crystal with this formula and space group has been made, but this one began from another, predicted structure, and needn't have the same arrangement of atoms.", "The gap in r²SCAN is typically 20 to 30% too narrow, by our tests."], "values": {"mean_charges_e": {"Si": 2.88, "C": -2.88}, "mean_basin_volumes_Å3": {"Si": 4.3, "C": 16.4}}, "structure": {"cell": {"a": 3.078, "c": 211.502}, "sites": [["Si", "3a", 0, 0, 0], ["Si", "3a", 0, 0, 0.0238], ["Si", "3a", 0, 0, 0.0476], ["Si", "3a", 0, 0, 0.0952], ["Si", "3a", 0, 0, 0.1191], ["Si", "3a", 0, 0, 0.1667], ["Si", "3a", 0, 0, 0.1905], ["Si", "3a", 0, 0, 0.2381], ["Si", "3a", 0, 0, 0.2619], ["Si", "3a", 0, 0, 0.3095], ["Si", "3a", 0, 0, 0.3452], ["Si", "3a", 0, 0, 0.3929], ["Si", "3a", 0, 0, 0.4167], ["Si", "3a", 0, 0, 0.4643], ["Si", "3a", 0, 0, 0.4881], ["Si", "3a", 0, 0, 0.5357], ["Si", "3a", 0, 0, 0.5595], ["Si", "3a", 0, 0, 0.6071], ["Si", "3a", 0, 0, 0.631], ["Si", "3a", 0, 0, 0.6548], ["Si", "3a", 0, 0, 0.7024], ["Si", "3a", 0, 0, 0.7381], ["Si", "3a", 0, 0, 0.7738], ["Si", "3a", 0, 0, 0.8095], ["Si", "3a", 0, 0, 0.8452], ["Si", "3a", 0, 0, 0.881], ["Si", "3a", 0, 0, 0.9167], ["Si", "3a", 0, 0, 0.9524], ["C", "3a", 0, 0, 0.0089], ["C", "3a", 0, 0, 0.0327], ["C", "3a", 0, 0, 0.0566], ["C", "3a", 0, 0, 0.1042], ["C", "3a", 0, 0, 0.128], ["C", "3a", 0, 0, 0.1756], ["C", "3a", 0, 0, 0.1994], ["C", "3a", 0, 0, 0.247], ["C", "3a", 0, 0, 0.2708], ["C", "3a", 0, 0, 0.3185], ["C", "3a", 0, 0, 0.3542], ["C", "3a", 0, 0, 0.4018], ["C", "3a", 0, 0, 0.4256], ["C", "3a", 0, 0, 0.4732], ["C", "3a", 0, 0, 0.497], ["C", "3a", 0, 0, 0.5446], ["C", "3a", 0, 0, 0.5685], ["C", "3a", 0, 0, 0.6161], ["C", "3a", 0, 0, 0.6399], ["C", "3a", 0, 0, 0.6637], ["C", "3a", 0, 0, 0.7114], ["C", "3a", 0, 0, 0.7471], ["C", "3a", 0, 0, 0.7828], ["C", "3a", 0, 0, 0.8185], ["C", "3a", 0, 0, 0.8542], ["C", "3a", 0, 0, 0.8899], ["C", "3a", 0, 0, 0.9256], ["C", "3a", 0, 0, 0.9613]], "relaxed_in": "r²SCAN", "starting_structure": "a calculated one from the Materials Project"}, "ground_state": {"method": "r²SCAN", "program": "our DFT code", "energy_above_hull_meV_per_atom": 0, "magnetic_order": "none"}, "run_times": {"this_property": ["Our DFT code, r²SCAN single point with Bader charges (56 atoms, 169 k-points): 99 s on 16 vCPUs (Intel Xeon)."]}}